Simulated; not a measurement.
{"formula": "Y6SnAs2Te3", "space_group": "C2/m", "property": "Mössbauer parameters", "of": {"nucleus": "119Sn"}, "method": {"name": "r²SCAN+rVV10", "program": "dft", "known_error": "In our tests its isomer shifts missed 27 measured ones by 0.12 mm/s on average, and its splittings were typically a quarter off, and too large for tin(II)."}, "notes": ["The parameters are for atoms at rest. Velocities are for the γ ray of 23.87 keV. The splitting has the sign of eQVzz, for the excited level's tabulated quadrupole moment Q of −132 mb (Stone, IAEA, INDC(NDS)-0833, 2021).", "The isomer shift is against CaSnO₃ or SnO₂, from the density at the nucleus by a straight line that is fitted to the measured shifts of 27 sites. How well it ranks similar crystals hasn't been tested.", "Spin–orbit coupling is left out, which can move the gradients at and beside Sn and Te. In our tests it moved some heavy elements' by next to nothing, and Bi's in Bi₂Se₃ by over half."], "values": {"sites": {"Sn": {"isomer_shift_mm_per_s": 1.88, "quadrupole_splitting_mm_per_s": -0.11, "Vzz_1e21_V_per_m2": 1.32, "asymmetry": 0.11, "Vzz_axis": "at 63° to its shortest bond (to Y)"}}}, "structure": {"cell": {"a": 18.711, "b": 4.25, "c": 8.617, "beta": 104.13}, "sites": [["Y", "4i", 0.1649, 0, 0.1052], ["Y", "4i", 0.1741, 0, 0.5675], ["Y", "4i", 0.4919, 0, 0.7539], ["Sn", "2a", 0, 0, 0], ["As", "4i", 0.3319, 0, 0.6635], ["Te", "2c", 0, 0, 0.5], ["Te", "4i", 0.3343, 0, 0.1675]], "relaxed_in": "r²SCAN+rVV10", "starting_structure": "a calculated one from the Alexandria database"}, "ground_state": {"method": "r²SCAN+rVV10", "program": "dft", "energy_above_hull_meV_per_atom": 16, "magnetic_order": "none"}, "notes_on_the_results": {"notes": ["At Sn, a coarser mesh of k-points changes the quadrupole splitting by 0.01 mm/s.", "By Löwdin's projections, Sn's valence shell holds 1.36 s and 3.41 p electrons, of which the p orbital along the axis of Vzz holds 1.15 electrons, and the two across it 1.13 each on average. These counts move charge from anions to cations, so they compare only between sites with like neighbours, and to about 0.03 electron. In our tests an imbalance of under 0.2 electron followed the gradient poorly. In a few test crystals an s electron was worth about +3.6 mm/s of shift, and a p electron −0.4."]}, "run_times": {"this_property": ["r²SCAN+rVV10 single point with electric field gradients, 2 runs (12 atoms): 20 s (288 k-points) and 32 s (600 k-points) on 16 vCPUs (AMD EPYC).", "r²SCAN+rVV10 single point (12 atoms, 288 k-points): 27 s on 16 vCPUs (AMD EPYC).", "Together these used 21 vCPU-minutes."]}}